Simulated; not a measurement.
{"formula": "NbMoRhIr", "space_group": "Pmmm", "property": "orbital make-up of the electronic states", "method": {"name": "r²SCAN, with Löwdin's projections of the states", "program": "our DFT code", "known_error": "In our tests on 61 crystals, our DFT code and VASP agreed within 0.05 eV on a centre and 1 point on a share nine times in ten, but another choice of orbitals often changes a share by 10 to 60% of itself, and typically moves a centre by 0.1 eV, or by 0.3 for an early metal's d and 0.7 for a metal's p."}, "notes": ["Our DFT code projects the states on free atoms' orbitals, made orthogonal by Löwdin's method, and our own script averages over energy, so counts and shares are approximate.", "A shell's centre is the mean energy of the middle 80% of its filled states, over all its element's atoms, and its marks are the means around their 10% and 90% points. Its count includes its share of the bonds, so a formally empty shell has one too.", "Energies are from the Fermi level, and states are counted down to −12 eV, or −17 for Nb 4d and Mo 4d. A shell may have gaps between its marks, so its centre is a mean and needn't be a level. Weight in a distant band can pull a mark far out, and the centre too.", "Densities of states are of both spins, and are converged to about 5%, except beside narrow peaks and in dips. Those at the Fermi level are averaged over about 0.1 eV, so beside a steep edge they take in its tail.", "The rest of the states lies in shells that aren't named, such as most elements' outer s, or in no orbital, as between the atoms. Most metals' empty p shells aren't projected on, so their neighbours' counts and shares take in part of that weight.", "These states are calculated without spin–orbit coupling, which would split Ir 5d."], "structure": {"cell": {"a": 3.892, "b": 3.932, "c": 3.959}, "sites": [["Nb", "1a", 0, 0, 0], ["Mo", "1g", 0, 0.5, 0.5], ["Rh", "1f", 0.5, 0.5, 0], ["Ir", "1d", 0.5, 0, 0.5]], "relaxed_in": "r²SCAN", "starting_structure": "a calculated one from the Alexandria database"}, "values": {"filled_shells": {"Nb 4d": {"electrons_per_atom": 4.1, "centre_eV": -2.74, "lower_mark_eV": -5.3, "upper_mark_eV": -0.5}, "Mo 4d": {"electrons_per_atom": 5.2, "centre_eV": -2.55, "lower_mark_eV": -5.2, "upper_mark_eV": -0.4}, "Rh 4d": {"electrons_per_atom": 8.2, "centre_eV": -3.0, "lower_mark_eV": -5.0, "upper_mark_eV": -1.0}, "Ir 5d": {"electrons_per_atom": 7.8, "centre_eV": -3.26, "lower_mark_eV": -5.1, "upper_mark_eV": -1.0}}, "states_at_the_fermi_level_per_eV_per_atom": 0.74, "mean_states_per_eV_per_atom_in_ranges_from_the_fermi_level": {"−1.5 to 0 eV": 1.12, "−0.3 to 0 eV": 0.86, "0 to 0.3 eV": 0.62, "0 to 1.5 eV": 0.64}, "shares_at_the_fermi_level_percent": {"Mo 4d": 36, "Nb 4d": 23, "Ir 5d": 15, "Rh 4d": 14, "the rest": 12}, "states_at_the_fermi_level_per_eV_per_atom_of_its_element": {"Nb 4d": 0.67, "Mo 4d": 1.07, "Rh 4d": 0.42, "Ir 5d": 0.44}}, "ground_state": {"method": "r²SCAN", "program": "our DFT code", "energy_above_hull_meV_per_atom": 52, "magnetic_order": "none"}, "notes_on_the_results": {"notes": ["Within 1.5 eV of the Fermi level the density of states, per eV and atom and averaged over about 0.1 eV, is highest (1.44) at −1.20 eV. Within 1.5 eV of the Fermi level it is lowest (0.47) at +0.40 eV."]}, "run_times": {"this_property": ["Our DFT code, r²SCAN single point with density of states (4 atoms, 9×9×9 k-mesh, 17×17×17 k-mesh for the density of states): 40 s on 4 vCPUs (AMD EPYC)."]}}